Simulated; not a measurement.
{"formula": "SiC", "space_group": "R3m", "property": "point defect", "of": {"defect": "P on C's site", "site": ["C", "3a", 0, 0, 0.25]}, "method": {"name": "r²SCAN supercell at one k-point, searched from several starting structures in PBEsol, corrected for its size, and set against HSE06's band edges", "program": "VASP 6.6.1, with our DFT code for the band edges and the permittivity, and pydefect 0.10.1 for the correction", "known_error": "Twenty donors' levels were 0.15 eV from measured ones on average, but the seven deeper than 0.1 eV were 0.4 off and the worst 1.4; formation energies were 0.5 eV off for Schottky and Frenkel pairs, nearly all in halides, and a like calculation of neutral oxygen vacancies was 0.8 eV off."}, "notes": ["The remaining notes are on the crystal's structure and ground state.", "The gap in r²SCAN is typically 20 to 30% too narrow, by our tests."], "caution": "Some of these results are doubtful; see the notes after them.", "structure": {"cell": {"a": 3.078, "c": 68.004}, "sites": [["Si", "3a", 0, 0, 0], ["Si", "3a", 0, 0, 0.0741], ["Si", "3a", 0, 0, 0.1482], ["Si", "3a", 0, 0, 0.2223], ["Si", "3a", 0, 0, 0.2963], ["Si", "3a", 0, 0, 0.4445], ["Si", "3a", 0, 0, 0.5926], ["Si", "3a", 0, 0, 0.7037], ["Si", "3a", 0, 0, 0.8519], ["C", "3a", 0, 0, 0.0278], ["C", "3a", 0, 0, 0.1019], ["C", "3a", 0, 0, 0.1759], ["C", "3a", 0, 0, 0.25], ["C", "3a", 0, 0, 0.3241], ["C", "3a", 0, 0, 0.4723], ["C", "3a", 0, 0, 0.6205], ["C", "3a", 0, 0, 0.7316], ["C", "3a", 0, 0, 0.8797]], "relaxed_in": "r²SCAN", "starting_structure": "a measured one from the Crystallography Open Database"}, "values": {"host_band_gap_eV": 2.92, "stable_charges": [1, 0], "transition_levels": [{"charges": "+1/0", "above_valence_band_eV": 2.86, "below_conduction_band_eV": 0.06, "kind": "shallow donor"}], "formation_energy_with_fermi_level_at_valence_band_top_eV": {"+1": 0.07, "0": 2.94}, "formation_energy_with_fermi_level_in_mid_gap_eV": 1.53, "growth_for_these_energies": {"favours_the_defect": "most", "chemical_potentials_from_elements_at_0_K_eV": {"P": -0.11, "C": -0.35}, "in_equilibrium_with": ["solid SiP from the Materials Project"]}}, "measured": ["Measured on SiC (phase not stated): defect level below the conduction band 60 meV (for P, donor, hexagonal site).", "Measured on SiC (6H, P63mc): defect level below the conduction band 110 meV (for P, donor, cubic sites, electrical measurements).", "Measured on SiC (4H, P63mc): defect level below the conduction band 54 meV, or 0.054 eV (for P, donor).", "Measured on SiC (4H, P63mc): defect level below the conduction band 0.093 eV (for P, 300 K, donor, cubic site).", "Measured on SiC (6H, P63mc): defect level below the conduction band 110 meV (for P, donor, quasicubic (k1, k2) sites unresolved, P-implanted and annealed layer, electrical measurements)."], "ground_state": {"method": "r²SCAN", "program": "our DFT code", "energy_above_hull_meV_per_atom": 0, "magnetic_order": "none"}, "notes_on_the_results": {"notes": ["Charges from +1 to −1 were calculated, in a supercell of 162 atoms whose images lie 9.2 Å apart. There, at one mean-value k-point, away from Γ, VASP relaxed twelve defect structures with PBEsol, and then, with r²SCAN, the best at each charge that the defect held. A relaxation stops, often at its first step in the second functional, once it is predicted to gain under 4 meV more in the first or 8 meV in the second, and that gain is counted. One that runs out of steps may have up to 50 meV left. The size correction (after Kumagai and Oba) uses a static permittivity of 9.8 to 10.3 by axis. Of three sites it is on the one that is lowest at a charge of +1, by 0.04 and 0.08 eV in PBEsol. Its other charges were started only there, and on another site its levels may differ. Of the nine sites that C has, only three were calculated.", "Aligned by the mean electrostatic potential, HSE06's valence-band top lies 0.49 eV below r²SCAN's, and its conduction-band bottom 0.03 eV above r²SCAN's, whose gap is 2.40 eV with the supercell's settings. Unless it is said below, a deep level stays put while those edges move, so its depth changes by that edge's shift.", "The level (+1/0) is shallow: no deeper state of its electron was found by a search that began in PBEsol, and a hydrogen-like model with a calculated band mass of 0.4 free-electron masses binds it by roughly 0.055 eV.", "At a charge of +1, it has 4 Si at 2.14 Å, where C had 4 Si at 1.89 Å.", "At a charge of −1 the extra electrons spread widely from each of the search's usual starting structures that settled in PBEsol, whose conduction band lies too low. So four distorted starting structures were relaxed again at a k-point where that band lies 0.35 eV higher. None gave a settled structure with those electrons localised in the gap. A DX centre isn't ruled out.", "Only the nearest neighbours are listed, so longer bonds may be left out. HSE06 often makes so wide a gap too narrow, by a few tenths of an eV or, in the widest, by over 2 eV, so levels may lie further from one edge or both than is given, and one just inside the true gap may be missed. The edges' error also passes into the formation energies of charged states, and of those with a shallow or localised carrier."]}, "run_times": {"this_property": ["Our DFT code, r²SCAN single point (18 atoms, 64 k-points): 4 s on 4 vCPUs (Intel Xeon 6975P-C).", "Our DFT code, HSE06 single point with band energies (18 atoms, 64 k-points, bands at 2 k-points): 58 s on 16 vCPUs (Intel Xeon).", "Our DFT code, r²SCAN single point with band energies (18 atoms, 100 k-points, bands at 4 k-points): 8 s on 4 vCPUs (AMD EPYC).", "Our DFT code, r²SCAN DFPT Γ-point phonons, permittivity and Born charges with their ground state (18 atoms, 64 k-points, further k-points of its own for the field's response): 91 s on 4 vCPUs (Intel Xeon 6975P-C).", "pydefect, finite-size charge corrections, 11 runs: 2 to 4 s each on 4 vCPUs (AMD EPYC), summing to 37 s.", "Its runs, timed or not, include those on the perfect crystal, and any on an element, but not those behind its hull of competing phases."]}}